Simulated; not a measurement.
{"material": "Cr(110) on Hf-ended HfB₂(0001) (aluminium diboride structure)", "family": "metal films on borides", "design": {"metal": "Cr(110)", "substrate": "HfB2(0001):Hf"}, "interface": "Cr(110) on Hf-ended HfB₂(0001) (aluminium diboride structure)", "metal_structure": "bcc", "model": "A clean film on a clean face, at 0 K. It is strained to a common cell with at least six of its atoms to a layer, and never to a smaller one or a multiple of that, even where the two lattices match, so it usually meets the face at many different sites. The work of adhesion is the work to part them, or twice the metal's surface energy if that is less. The contact angle follows from it by the Young–Dupré equation.", "method": "r²SCAN+rVV10 with PAW at 450 eV, in our DFT code. The learned potential PET-MAD searched for the face's reconstruction and the film's placing, and DFT relaxed the lowest that it found, with the ceramic's lower half held and the film's outer layers rigid. There is no dipole correction. Each material's crystal and surface energy, and an insulator's band edges, were calculated once beforehand, and aren't among this design's timed runs.", "check_against_measurements": {"summary": "The work of adhesion was compared with published wetting, mostly read at second hand (Samsonov 1973, Passerone 2006 and 2007, and others). Nearly all is of liquid drops, whose works were divided by 0.78, the median ratio of the liquids' measured tensions to the calculated surface energies. On 18 pairs, changes were 1.21 J/m² off, against 1.36 for predicting none. All 18 were calculated to wet fully, though 13 were measured at over 90°, perhaps on oxidised faces. Each value is then twice the metal's surface energy, whatever the substrate. With one disputed pair, Cu on TiB₂, the method is no better than predicting no change. The height is unchecked. Those pairs are all on TiB₂, ZrB₂ and HfB₂, so the other borides are unchecked, as are films of Sb, Bi and compounds.", "properties": {"work of adhesion": {"bar": "missed, with an error in a change of 1.21 J/m² where at most 0.45 was allowed, and 55% of signs right where 80% were needed", "least_change_taken_as_resolved": "1.3 J/m²"}}}, "warnings": ["This method makes chromium far too magnetic, with 2.4 to 2.8 μB inside test films and a lattice constant of 2.945 Å in our DFT code, and 2.7 μB and 2.950 Å for the crystal in VASP, against a measured 0.62 μB and 2.884 Å (as quoted by Harris-Lee et al. 2021, arXiv:2103.02532). Held nonmagnetic, in cells of other strains, its surface energy was a quarter higher, and its work to part about 0.1 J/m² higher on three oxides and 1.0 higher on one nitride. So its values needn't be real chromium's.", "The pair was screened for reactions by a potential with no spin, which can miss this metal's."], "work_of_adhesion_J_per_m2": 4.86, "work_to_part_J_per_m2": 4.86, "work_to_part_before_sides_relax_J_per_m2": 4.92, "work_to_part_by_PET_MAD_J_per_m2": 5.28, "given_back_as_sides_relax_J_per_m2": {"film": 0.05, "ceramic": 0.01}, "contact_angle_degrees": 57, "metal_surface_energy_J_per_m2": 3.13, "ceramic_surface_energy_mean_of_both_faces_J_per_m2": 4.41, "first_layer_above_highest_ceramic_atom_angstrom": 2.5, "first_layer_to_nearest_ceramic_atom": {"Cr–Hf": {"least_angstrom": 2.67, "mean_angstrom": 2.79, "film_atoms": 16, "film_atoms_near_the_least": 16, "near_means_within_angstrom": 0.35}, "Cr–B": {"least_angstrom": 4.18, "mean_angstrom": 4.29, "film_atoms": 16, "film_atoms_near_the_least": 14, "near_means_within_angstrom": 0.35}}, "in_the_top_angstrom_of_a_cell_of_the_bare_face": "1 Hf", "area_angstrom2": 93.5, "film_principal_strains": [0.0078, -0.0549], "angle_as_laid_between_film_shortest_in_plane_bond_and_face_shortest_repeat_degrees": 7.6, "k_mesh": [3, 2, 1], "structure_relaxed_by_PET_MAD": {"cell_angstrom": [[6.265, 5.425, 0.0], [-7.831, 8.138, 0.0], [0.0, 0.0, 28.002]], "elements": ["Hf", "Hf", "Hf", "Hf", "Hf", "Hf", "Hf", "Hf", "Hf", "Hf", "Hf", "B", "B", "B", "B", "B", "B", "B", "B", "B", "B", "B", "B", "B", "B", "B", "B", "B", "B", "B", "B", "B", "B", "Hf", "Hf", "Hf", "Hf", "Hf", "Hf", "Hf", "Hf", "Hf", "Hf", "Hf", "B", "B", "B", "B", "B", "B", "B", "B", "B", "B", "B", "B", "B", "B", "B", "B", "B", "B", "B", "B", "B", "B", "Hf", "Hf", "Hf", "Hf", "Hf", "Hf", "Hf", "Hf", "Hf", "Hf", "Hf", "B", "B", "B", "B", "B", "B", "B", "B", "B", "B", "B", "B", "B", "B", "B", "B", "B", "B", "B", "B", "B", "B", "Cr", "Cr", "Cr", "Cr", "Cr", "Cr", "Cr", "Cr", "Cr", "Cr", "Cr", "Cr", "Cr", "Cr", "Cr", "Cr", "Cr", "Cr", "Cr", "Cr", "Cr", "Cr", "Cr", "Cr", "Cr", "Cr", "Cr", "Cr", "Cr", "Cr", "Cr", "Cr", "Cr", "Cr", "Cr", "Cr", "Cr", "Cr", "Cr", "Cr", "Cr", "Cr", "Cr", "Cr", "Cr", "Cr", "Cr", "Cr", "Cr", "Cr", "Cr", "Cr", "Cr", "Cr", "Cr", "Cr", "Cr", "Cr", "Cr", "Cr", "Cr", "Cr", "Cr", "Cr"], "positions_angstrom": [[-4.648, 8.098, 14.077], [-3.171, 10.854, 14.1], [-3.094, 5.46, 14.071], [-1.574, 8.146, 14.071], [-0.032, 10.829, 14.07], [-1.576, 2.75, 14.113], [0.026, 5.428, 14.103], [1.513, 8.194, 14.081], [-7.811, 8.093, 14.105], [1.597, 2.691, 14.101], [3.087, 5.453, 14.096], [-4.696, 6.326, 12.349], [-3.133, 9.042, 12.345], [-3.135, 3.63, 12.366], [-1.553, 6.333, 12.352], [-0.01, 9.048, 12.339], [4.692, 6.335, 12.391], [0.005, 3.616, 12.378], [1.56, 6.34, 12.366], [-1.581, 11.755, 12.356], [-6.257, 9.03, 12.371], [3.124, 3.621, 12.363], [-3.127, 7.234, 12.337], [-1.583, 9.949, 12.352], [-1.556, 4.523, 12.358], [-0.005, 7.241, 12.35], [1.565, 9.955, 12.348], [0.004, 1.803, 12.391], [1.565, 4.52, 12.366], [3.122, 7.249, 12.375], [-6.262, 7.224, 12.361], [-4.7, 9.941, 12.363], [4.687, 4.524, 12.378], [-4.702, 8.139, 10.615], [-3.138, 10.856, 10.617], [-3.13, 5.425, 10.612], [-1.567, 8.141, 10.608], [-0.004, 10.855, 10.612], [-1.565, 2.712, 10.635], [0.002, 5.425, 10.619], [1.567, 8.141, 10.618], [-0.004, 0.004, 10.634], [1.563, 2.712, 10.627], [3.132, 5.431, 10.629], [-4.698, 6.33, 8.891], [-3.132, 9.042, 8.891], [-3.132, 3.617, 8.891], [-1.566, 6.33, 8.891], [0.0, 9.042, 8.891], [4.698, 6.33, 8.891], [0.0, 3.617, 8.891], [1.566, 6.33, 8.891], [-1.566, 11.755, 8.891], [-6.265, 9.042, 8.891], [3.132, 3.617, 8.891], [-3.132, 7.234, 8.891], [-1.566, 9.947, 8.891], [-1.566, 4.521, 8.891], [0.0, 7.234, 8.891], [1.566, 9.947, 8.891], [0.0, 1.808, 8.891], [1.566, 4.521, 8.891], [3.132, 7.234, 8.891], [-6.265, 7.234, 8.891], [-4.698, 9.947, 8.891], [4.698, 4.521, 8.891], [-4.698, 8.138, 7.114], [-3.132, 10.851, 7.114], [-3.132, 5.425, 7.114], [-1.566, 8.138, 7.114], [0.0, 10.851, 7.114], [-1.566, 2.713, 7.114], [0.0, 5.425, 7.114], [1.566, 8.138, 7.114], [0.0, 0.0, 7.114], [1.566, 2.713, 7.114], [3.132, 5.425, 7.114], [-4.698, 6.33, 5.5], [-3.132, 9.043, 5.5], [-3.132, 3.617, 5.5], [-1.566, 6.33, 5.5], [0.001, 9.043, 5.5], [4.699, 6.33, 5.5], [0.001, 3.617, 5.5], [1.567, 6.33, 5.5], [-1.566, 11.755, 5.5], [-6.264, 9.043, 5.5], [3.133, 3.617, 5.5], [-3.133, 7.233, 5.5], [-1.567, 9.946, 5.5], [-1.567, 4.521, 5.5], [-0.001, 7.233, 5.5], [1.566, 9.946, 5.5], [-0.001, 1.808, 5.5], [1.566, 4.521, 5.5], [3.132, 7.233, 5.5], [-6.265, 7.233, 5.5], [-4.699, 9.946, 5.5], [4.698, 4.521, 5.5], [0.512, 2.837, 16.522], [4.092, 5.358, 16.534], [-1.424, 4.711, 16.456], [2.012, 7.271, 16.493], [-3.266, 6.898, 16.446], [0.036, 9.405, 16.45], [-5.245, 9.04, 16.469], [-1.799, 11.599, 16.456], [3.283, 3.182, 16.477], [0.188, 0.471, 16.651], [1.352, 4.99, 16.484], [-1.9, 2.318, 16.668], [-0.642, 7.042, 16.413], [-3.853, 4.345, 16.421], [-2.58, 9.248, 16.416], [-5.684, 6.562, 16.428], [2.3, 4.087, 18.437], [-0.832, 1.377, 18.522], [0.292, 6.096, 18.41], [-2.829, 3.384, 18.479], [-1.621, 8.156, 18.387], [-4.752, 5.441, 18.431], [-3.531, 10.215, 18.407], [-6.672, 7.502, 18.471], [1.752, 1.757, 18.468], [4.865, 4.424, 18.473], [-0.271, 3.758, 18.469], [2.841, 6.416, 18.481], [-2.249, 5.772, 18.403], [0.906, 8.47, 18.406], [-4.147, 7.842, 18.401], [-0.994, 10.543, 18.407], [0.728, 2.729, 20.419], [3.861, 5.442, 20.419], [-1.23, 4.763, 20.419], [1.903, 7.476, 20.419], [-3.187, 6.798, 20.419], [-0.055, 9.51, 20.419], [-5.145, 8.832, 20.419], [-2.013, 11.545, 20.419], [3.273, 3.068, 20.419], [0.141, 0.355, 20.419], [1.316, 5.102, 20.419], [-1.817, 2.39, 20.419], [-0.642, 7.137, 20.419], [-3.774, 4.424, 20.419], [-2.6, 9.171, 20.419], [-5.732, 6.459, 20.419], [2.294, 4.085, 22.502], [-0.838, 1.372, 22.502], [0.337, 6.12, 22.502], [-2.796, 3.407, 22.502], [-1.621, 8.154, 22.502], [-4.753, 5.442, 22.502], [-3.579, 10.189, 22.502], [-6.711, 7.476, 22.502], [1.707, 1.712, 22.502], [4.84, 4.424, 22.502], [-0.251, 3.746, 22.502], [2.882, 6.459, 22.502], [-2.208, 5.78, 22.502], [0.924, 8.493, 22.502], [-4.166, 7.815, 22.502], [-1.034, 10.528, 22.502]]}, "structure_relaxed_by_DFT": {"cell_angstrom": [[6.265, 5.425, 0.0], [-7.831, 8.138, 0.0], [0.0, 0.0, 28.002]], "elements": ["Hf", "Hf", "Hf", "Hf", "Hf", "Hf", "Hf", "Hf", "Hf", "Hf", "Hf", "B", "B", "B", "B", "B", "B", "B", "B", "B", "B", "B", "B", "B", "B", "B", "B", "B", "B", "B", "B", "B", "B", "Hf", "Hf", "Hf", "Hf", "Hf", "Hf", "Hf", "Hf", "Hf", "Hf", "Hf", "B", "B", "B", "B", "B", "B", "B", "B", "B", "B", "B", "B", "B", "B", "B", "B", "B", "B", "B", "B", "B", "B", "Hf", "Hf", "Hf", "Hf", "Hf", "Hf", "Hf", "Hf", "Hf", "Hf", "Hf", "B", "B", "B", "B", "B", "B", "B", "B", "B", "B", "B", "B", "B", "B", "B", "B", "B", "B", "B", "B", "B", "B", "Cr", "Cr", "Cr", "Cr", "Cr", "Cr", "Cr", "Cr", "Cr", "Cr", "Cr", "Cr", "Cr", "Cr", "Cr", "Cr", "Cr", "Cr", "Cr", "Cr", "Cr", "Cr", "Cr", "Cr", "Cr", "Cr", "Cr", "Cr", "Cr", "Cr", "Cr", "Cr", "Cr", "Cr", "Cr", "Cr", "Cr", "Cr", "Cr", "Cr", "Cr", "Cr", "Cr", "Cr", "Cr", "Cr", "Cr", "Cr", "Cr", "Cr", "Cr", "Cr", "Cr", "Cr", "Cr", "Cr", "Cr", "Cr", "Cr", "Cr", "Cr", "Cr", "Cr", "Cr"], "positions_angstrom": [[-4.662, 8.124, 14.051], [-3.153, 10.836, 14.061], [-3.106, 5.437, 14.051], [-1.57, 8.139, 14.045], [-0.02, 10.839, 14.051], [-1.574, 2.726, 14.074], [0.012, 5.439, 14.062], [1.526, 8.155, 14.053], [-7.815, 8.123, 14.073], [1.58, 2.706, 14.063], [3.115, 5.429, 14.064], [-4.697, 6.326, 12.362], [-3.131, 9.038, 12.356], [-3.132, 3.621, 12.374], [-1.56, 6.328, 12.357], [-0.004, 9.046, 12.355], [4.698, 6.332, 12.383], [0.003, 3.616, 12.38], [1.566, 6.335, 12.367], [-1.571, 11.755, 12.365], [-6.262, 9.035, 12.374], [3.13, 3.618, 12.369], [-3.129, 7.232, 12.354], [-1.572, 9.949, 12.358], [-1.561, 4.521, 12.364], [-0.002, 7.24, 12.357], [1.566, 9.949, 12.361], [0.002, 1.805, 12.381], [1.567, 4.521, 12.371], [3.13, 7.241, 12.377], [-6.264, 7.229, 12.372], [-4.699, 9.943, 12.364], [4.695, 4.521, 12.381], [-4.702, 8.136, 10.632], [-3.135, 10.854, 10.635], [-3.132, 5.423, 10.634], [-1.566, 8.138, 10.628], [-0.0, 10.853, 10.634], [-1.565, 2.712, 10.642], [0.004, 5.423, 10.635], [1.571, 8.14, 10.634], [-0.002, -0.0, 10.641], [1.564, 2.712, 10.639], [3.134, 5.426, 10.64], [-4.698, 6.33, 8.891], [-3.132, 9.042, 8.891], [-3.132, 3.617, 8.891], [-1.566, 6.33, 8.891], [0.0, 9.042, 8.891], [4.698, 6.33, 8.891], [0.0, 3.617, 8.891], [1.566, 6.33, 8.891], [-1.566, 11.755, 8.891], [-6.265, 9.042, 8.891], [3.132, 3.617, 8.891], [-3.132, 7.234, 8.891], [-1.566, 9.947, 8.891], [-1.566, 4.521, 8.891], [0.0, 7.234, 8.891], [1.566, 9.947, 8.891], [0.0, 1.808, 8.891], [1.566, 4.521, 8.891], [3.132, 7.234, 8.891], [-6.265, 7.234, 8.891], [-4.698, 9.947, 8.891], [4.698, 4.521, 8.891], [-4.698, 8.138, 7.114], [-3.132, 10.851, 7.114], [-3.132, 5.425, 7.114], [-1.566, 8.138, 7.114], [0.0, 10.851, 7.114], [-1.566, 2.713, 7.114], [0.0, 5.425, 7.114], [1.566, 8.138, 7.114], [0.0, 0.0, 7.114], [1.566, 2.713, 7.114], [3.132, 5.425, 7.114], [-4.698, 6.33, 5.5], [-3.132, 9.043, 5.5], [-3.132, 3.617, 5.5], [-1.566, 6.33, 5.5], [0.001, 9.043, 5.5], [4.699, 6.33, 5.5], [0.001, 3.617, 5.5], [1.567, 6.33, 5.5], [-1.566, 11.755, 5.5], [-6.264, 9.043, 5.5], [3.133, 3.617, 5.5], [-3.133, 7.233, 5.5], [-1.567, 9.946, 5.5], [-1.567, 4.521, 5.5], [-0.001, 7.233, 5.5], [1.566, 9.946, 5.5], [-0.001, 1.808, 5.5], [1.566, 4.521, 5.5], [3.132, 7.233, 5.5], [-6.265, 7.233, 5.5], [-4.699, 9.946, 5.5], [4.698, 4.521, 5.5], [0.631, 2.778, 16.616], [3.972, 5.404, 16.633], [-1.307, 4.741, 16.531], [1.932, 7.347, 16.603], [-3.201, 6.865, 16.522], [-0.032, 9.44, 16.526], [-5.168, 8.964, 16.585], [-1.918, 11.571, 16.532], [3.288, 3.126, 16.549], [0.184, 0.42, 16.702], [1.335, 5.043, 16.555], [-1.863, 2.347, 16.701], [-0.632, 7.085, 16.511], [-3.817, 4.369, 16.532], [-2.59, 9.21, 16.507], [-5.689, 6.531, 16.534], [2.302, 4.087, 18.685], [-0.832, 1.378, 18.733], [0.325, 6.102, 18.669], [-2.817, 3.398, 18.69], [-1.616, 8.155, 18.653], [-4.749, 5.444, 18.649], [-3.554, 10.208, 18.665], [-6.679, 7.493, 18.689], [1.726, 1.743, 18.707], [4.867, 4.423, 18.697], [-0.264, 3.753, 18.695], [2.876, 6.434, 18.712], [-2.219, 5.78, 18.651], [0.918, 8.473, 18.665], [-4.149, 7.839, 18.662], [-1.012, 10.533, 18.651], [0.734, 2.732, 20.783], [3.867, 5.444, 20.783], [-1.223, 4.766, 20.783], [1.909, 7.479, 20.783], [-3.181, 6.8, 20.783], [-0.049, 9.513, 20.783], [-5.139, 8.835, 20.783], [-2.006, 11.548, 20.783], [3.279, 3.07, 20.783], [0.147, 0.358, 20.783], [1.322, 5.105, 20.783], [-1.811, 2.392, 20.783], [-0.636, 7.14, 20.783], [-3.768, 4.427, 20.783], [-2.594, 9.174, 20.783], [-5.726, 6.461, 20.783], [2.3, 4.088, 22.865], [-0.832, 1.375, 22.865], [0.343, 6.122, 22.865], [-2.79, 3.41, 22.865], [-1.615, 8.157, 22.865], [-4.747, 5.444, 22.865], [-3.573, 10.191, 22.865], [-6.705, 7.479, 22.865], [1.713, 1.714, 22.865], [4.846, 4.427, 22.865], [-0.244, 3.749, 22.865], [2.888, 6.461, 22.865], [-2.202, 5.783, 22.865], [0.93, 8.496, 22.865], [-4.16, 7.818, 22.865], [-1.028, 10.53, 22.865]]}, "run_times": ["search of a film's placings with PET-MAD (163 atoms): 105 s on 16 vCPUs (AMD EPYC).", "r²SCAN+rVV10 relaxation of a slab in our DFT code (163 atoms): 720 s on 60 vCPUs (AMD EPYC).", "r²SCAN+rVV10 relaxation of a slab in our DFT code, 5 runs (64 to 99 atoms): 51 to 298 s each on 16 vCPUs (AMD EPYC)."]}